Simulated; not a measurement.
{"formula": "Ba3Ge2B6O16", "space_group": "P-1", "property": "band gap's change with temperature", "method": {"name": "the non-adiabatic theory of Allen, Heine and Cardona, with r²SCAN's electrons and harmonic phonons from displaced atoms in a supercell, and a learned potential's thermal expansion", "program": "VASP 6.6.1, with our DFT code for the Born charges, the electronic permittivity and the expansion's effect on the gap; UPET 0.3.1 for the learned potentials; phonopy 4.13.0 to test the phonons; and our own scripts for the force constants, the longest polar waves, Fröhlich's estimate and the expansion", "known_error": "In our tests on tetrahedral group IV, III–V and II–VI semiconductors, 12 slopes near 300 K were typically 12% off measurement, mostly too gentle, and 15 zero-point shifts 40% off (most against the values in Miglio et al., arXiv:2011.12765), mostly too large in size, but other crystals may err far more: in LiH the method missed nearly all of the gap's measured fall from 0 to 300 K."}, "notes": ["Each shift, and each change of the cell, is from the static crystal, whose atoms are at rest. A band edge's shift is positive upward in energy. The edges' wave vectors are the ground state's, and a real or warm crystal may order its valleys otherwise. Excitons, spin–orbit coupling and the phonons' anharmonicity are left out.", "The thermal expansion is by the quasi-harmonic approximation to first order, in the learned potential PET-OMAD, on a structure that the potential relaxed and DFT didn't. Its strains are put on the cell that is given, and DFT gives their effect on the gap.", "Such potentials' expansions are typically 10 to 20% off measurement, and sometimes far more, and they often err on which axis expands more.", "The phonons were calculated in one supercell, of 54 atoms and with one wave vector for its electrons, and interpolated to a mesh of 14×10×12, with a correction for longer polar waves.", "A broadening of the levels by 20 meV leaves the polar phonons' part of the slope unsure by about 20%, and usually too steep.", "Fröhlich's binding, αħω, is what the field of the polar phonons alone would give a carrier at its band edge, and is only for comparison. Its mass is the square of the mean of √m over directions and over the edge's bands, a polar phonon's energy from the edge.", "A band edge's k is in the reciprocal vectors of the cell that is given.", "The gap at 300 K is the ground state's gap plus the shift, so it has that gap's error.", "The remaining notes are on the crystal's structure and ground state.", "The gap in r²SCAN is typically 20 to 30% too narrow, by our tests."], "caution": "Some of these results are doubtful; see the notes after them.", "structure": {"cell": {"a": 5.107, "b": 7.649, "c": 8.636, "alpha": 77.4, "beta": 77.34, "gamma": 88.23}, "sites": [["Ba", "1a", 0, 0, 0], ["Ba", "2i", 0.1185, 0.5788, 0.7406], ["Ge", "2i", 0.2708, 0.1696, 0.558], ["B", "2i", 0.3093, 0.7559, 0.2948], ["B", "2i", 0.4604, 0.3044, 0.9729], ["B", "2i", 0.4702, 0.0918, 0.2464], ["O", "2i", 0.0178, 0.7178, 0.3717], ["O", "2i", 0.1944, 0.3221, 0.9956], ["O", "2i", 0.2673, 0.1765, 0.3556], ["O", "2i", 0.2899, 0.9555, 0.6783], ["O", "2i", 0.3668, 0.9392, 0.2034], ["O", "2i", 0.3707, 0.6333, 0.1805], ["O", "2i", 0.4129, 0.7749, 0.9027], ["O", "2i", 0.4604, 0.7031, 0.4261]], "relaxed_in": "r²SCAN", "starting_structure": "a measured one from the Crystallography Open Database"}, "values": {"slope_at_300_K_meV_per_K": -1.41, "zero_point_shift_meV": -858, "shift_at_300_K_meV": -1132, "change_from_0_to_300_K_meV": -274, "band_gap_at_300_K_in_r²SCAN_eV": 3.95, "by_vibrations_at_a_fixed_lattice": {"slope_at_300_K_meV_per_K": -1.32, "zero_point_shift_meV": -827, "shift_at_300_K_meV": -1083}, "by_thermal_expansion": {"slope_at_300_K_meV_per_K": -0.09, "zero_point_shift_meV": -31, "shift_at_300_K_meV": -49}, "valence_edge_at_a_fixed_lattice": {"at": "the zone-boundary point k = (0, 0, 0.5)", "slope_at_300_K_meV_per_K": 0.63, "zero_point_shift_meV": 499, "shift_at_300_K_meV": 625}, "conduction_edge_at_a_fixed_lattice": {"at": "Γ", "slope_at_300_K_meV_per_K": -0.69, "zero_point_shift_meV": -328, "shift_at_300_K_meV": -458}, "frohlich_coupling": {"hole": 9.6, "electron": 3.2}, "frohlich_binding_meV": {"hole": 510, "electron": 171}, "frohlich_mass_m_e": {"hole": 5.9, "electron": 0.66}, "mean_electronic_permittivity": 3.0, "mean_static_permittivity": 9.1, "mean_polar_phonon_meV": 53, "mean_phonon_meV": 66, "rms_displacement_along_one_axis_pm": {"B": {"0 K": 5.2, "300 K": 8.1}, "O": {"0 K": 5.8, "300 K": 10.1}, "Ge": {"0 K": 3.5, "300 K": 7.2}, "Ba": {"0 K": 3.8, "300 K": 9.2}}, "volume_change_in_a_learned_potential_percent": {"0 K": 0.89, "300 K": 1.51}, "axes_change_at_300_K_in_a_learned_potential_percent": {"a": 0.43, "b": 0.41, "c": 0.79}}, "ground_state": {"method": "r²SCAN", "program": "our DFT code", "energy_above_hull_meV_per_atom": 0, "band_gap_eV": 5.08, "magnetic_order": "none"}, "notes_on_the_results": {"notes": ["Relaxed again for the vibrations, in the same cell, the atoms move by up to 0.01 Å.", "A second learned potential, PET-MAD, gives its own expansion, likewise of a structure that it relaxed, which moves the gap by −32 meV at 0 K and −48 meV at 300 K, with a slope of −0.091 meV/K.", "Halving that mesh moves the shifts at 0 and 300 K by 22 and 10 meV, and the slope by 0.05 meV/K.", "A hole couples so strongly that it may well trap itself, which this theory leaves out.", "In VASP's runs for the vibrations, the gap between the wave vectors of the ground state's edges is 5.01 eV before any shift."]}, "run_times": {"this_property": ["Our DFT code, r²SCAN single point, 8 runs (27 atoms): from 7 s (36 k-points) to 20 s (128 k-points) on 16 vCPUs (AMD EPYC), summing to 2.2 min.", "Our DFT code, r²SCAN DFPT permittivity and Born charges with their ground state (27 atoms, 36 k-points, further k-points of its own for the field's response): 12 s on 16 vCPUs (AMD EPYC).", "The learned potential PET-OMAD, relaxation, and quasi-harmonic phonons in supercells (27-atom unit cell): 6.6 min on 16 vCPUs (AMD EPYC).", "Our DFT code, r²SCAN single point with band energies, 7 runs (27 atoms, 36 k-points, bands at 67 k-points): 10 to 16 s each on 16 vCPUs (AMD EPYC), summing to 92 s.", "The learned potential PET-MAD, relaxation, and quasi-harmonic phonons in supercells (27-atom unit cell): 11 min on 16 vCPUs (AMD EPYC).", "Our DFT code, r²SCAN single point with band energies, 3 runs (27 atoms, 36 k-points): from 7 s (bands at 8 k-points) to 8 s (bands at 15 k-points) on 16 vCPUs (AMD EPYC), summing to 22 s."]}}